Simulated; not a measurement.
{"material": "ScGe on 4H-SiC(0001)", "family": "contacts to silicon carbide", "design": {"semiconductor": "4H-SiC", "face": "(0001)", "contact": "ScGe"}, "name": "ScGe on 4H-SiC(0001)", "semiconductor": "4H-SiC", "semiconductor_face": "(0001)", "contact": "ScGe", "contact_structure": "CrB type", "contact_space_group": "Cmcm", "spin": "none, so any magnetic order is left out", "terminating_element": null, "segregated_element": null, "method": "Periodic cells of alternating semiconductor and contact, each with two interfaces and its own orientation of the contact, which takes the strain. The learned potential PET-MAD chose each cell's endings and arrangement. Our DFT code then relaxed all but the semiconductor's middle in r²SCAN (PAW, 480 eV). A barrier joins r²SCAN's Fermi level to the bulk's HSE06 band edges through the electrostatic potential in that middle, with spin–orbit coupling in the valence edge. It is the named face's, and the interface energy is the mean of that face's and the opposite one's. The interface energy is against the bulk semiconductor and the strained contact, whose strain energy is the learned potential's, at the chemical potentials given, which are in the middle of any range that is left free, and against the pure element for any added atoms. That with no reservoir has each cell at the potentials that favour it least, of those that the two crystals allow. A relaxation has settled once its forces are under 0.12 eV/Å and the next step promises under 0.03 eV, or once they are under 0.35 eV/Å and two steps have gained under 0.03 eV.", "check_against_measurements": {"summary": "This method failed its comparison with measurements on such contacts. Against 8 published barriers of cleanly laid or reacted contacts on bare 6H-SiC, it was 0.39 eV off (root mean square), and 0.18 eV too high on average. Seven more, on oxygen-covered 3C-SiC, were 0.71 eV too low. Over all 15, the difference between two contacts was 0.51 eV off, which is worse than the 0.41 eV of predicting none, and had the right sign in only 12 of 23 pairs that differ by 0.2 eV or more. Most compounds, and interface energies, are unchecked. The calculated gaps are 0.11 to 0.14 eV under the measured ones in Hara's thesis (Kyoto University). So these values are this method's, and aren't known to be a real contact's.", "properties": {}}, "notes": ["on this polar face the barrier is rough, as the potential's slope in the semiconductor's middle is followed in a straight line to the face", "every interface is clean and at 0 K; the search lets the outer 3 to 4 Å of each crystal mix, which for a reactive metal can take up most or all of the contact, as that may be only 11 Å thick", "the search is short and can miss the lowest arrangement, and the barriers have no image lowering or band bending", "the k-mesh is shifted to leave out the zone's centre, so states at a band's very edge aren't sampled; a negative barrier means that the Fermi level lies in the band, and its size is rough", "VASP supplied the band edges' small steps from the k-mesh to the true extrema, and the spin–orbit shift", "the search could add or remove outer atoms, so the element that meets the contact needn't be the one that usually ends this face"], "electron_barrier_eV": 1.18, "hole_barrier_eV": 1.96, "hse06_band_gap_eV": 3.14, "interface_energy_J_per_m2": 1.74, "interface_energy_with_no_reservoir_J_per_m2": 2.26, "values_are": "means over the cells", "cells_without_a_result": 0, "barrier_standard_error_eV": 0.14, "barrier_standard_error_is": "from the 0.27 eV by which such a contact's cells usually scatter", "chemical_potentials_against_the_elements_eV": {"Si": -0.36, "C": -0.36, "Sc": -0.91, "Ge": -0.91}, "cells": [{"contact_face": "(111)", "contact_strains_percent": [3.1, -3.3], "area_angstrom2": 57.4, "formula": "C63Ge17Sc21Si65", "electron_barrier_eV": 1.12, "hole_barrier_eV": 2.01, "interface_energy_J_per_m2": 1.64, "rough_electron_barrier_at_the_opposite_face_eV": 1.1, "k_mesh": [6, 4, 1], "largest_force_eV_per_angstrom": 0.073, "relaxation_settled": true, "thickest_mixed_layer_angstrom": 0.3, "contact_atoms": 38, "contact_atoms_over_3.6_angstrom_from_the_semiconductors": 21, "structure_from_the_learned_potential": {"lattice_angstrom": [[0.0, 5.327, 0.0], [-10.765, -2.664, 0.0], [-4.92, -1.555, 35.998]], "species": ["Sc", "Sc", "Ge", "Ge", "Ge", "Ge", "Sc", "Sc", "Sc", "Si", "Sc", "Sc", "C", "C", "C", "C", "C", "C", "C", "Si", "Si", "Si", "Si", "Si", "Si", "Si", "C", "C", "C", "C", "C", "C", "C", "Si", "Si", "Si", "Si", "Si", "Si", "Si", "C", "C", "C", "C", "C", "C", "C", "Si", "Si", "Si", "Si", "Si", "Si", "Si", "C", "C", "C", "C", "C", "C", "C", "Si", "Si", "Si", "Si", "Si", "Si", "Si", "C", "C", "C", "C", "C", "C", "C", "Si", "Si", "Si", "Si", "Si", "Si", "Si", "C", "C", "C", "C", "C", "C", "C", "Si", "Si", "Si", "Si", "Si", "Si", "Si", "C", "C", "C", "C", "C", "C", "C", "Si", "Si", "Si", "Si", "Si", "Si", "Si", "C", "C", "C", "C", "C", "C", "C", "Si", "Si", "Si", "Si", "Si", "Si", "Si", "C", "C", "C", "C", "C", "C", "C", "Si", "Si", "Si", "Si", "Si", "Si", "Si", "Ge", "Sc", "Si", "Sc", "Ge", "Ge", "Sc", "Sc", "Ge", "Ge", "Sc", "Sc", "Sc", "Sc", "Ge", "Ge", "Ge", "Ge", "Sc", "Sc", "Sc", "Sc", "Ge", "Ge", "Ge", "Ge", "Sc", "Sc"], "cartesian_positions_angstrom": [[-2.653, 3.628, -14.947], [-8.041, 2.347, -14.935], [-8.652, -0.292, -14.866], [-3.066, 0.918, -14.382], [-5.551, 3.606, -13.254], [-9.781, -1.695, -13.109], [-10.49, 0.94, -12.423], [-7.661, -0.202, -12.288], [-4.907, 1.01, -12.237], [-7.63, 2.439, -12.224], [-1.512, 0.862, -12.063], [-3.166, 3.522, -11.9], [-1.53, 2.617, -10.491], [-3.106, -0.037, -10.482], [-0.028, 5.286, -10.456], [-9.197, 0.056, -10.423], [-6.178, 0.045, -10.402], [-4.588, 2.613, -10.376], [-7.688, 2.734, -10.342], [-10.705, -0.901, -9.833], [-9.244, 1.797, -9.78], [-4.686, -0.906, -9.776], [-1.512, 4.388, -9.773], [-6.152, 1.798, -9.735], [-3.086, 1.71, -9.735], [-7.699, -0.824, -9.696], [-10.764, -0.896, -7.918], [-1.549, 4.419, -7.891], [-4.616, -0.893, -7.885], [-9.234, 1.789, -7.879], [-3.061, 1.754, -7.865], [-6.151, 1.785, -7.853], [-7.692, -0.871, -7.838], [-10.763, 0.877, -7.259], [-1.522, 0.873, -7.253], [-3.08, 3.54, -7.248], [-9.236, -1.773, -7.238], [-4.615, 0.881, -7.235], [-7.697, 0.907, -7.226], [-6.152, 3.557, -7.223], [-1.532, 0.881, -5.36], [-9.23, -1.773, -5.349], [-10.766, 0.883, -5.363], [-6.151, 3.556, -5.34], [-7.692, 0.895, -5.341], [-3.077, 3.547, -5.357], [-4.613, 0.885, -5.349], [-10.766, -0.889, -4.723], [-7.692, -0.884, -4.72], [-9.232, 1.778, -4.723], [-4.611, -0.889, -4.72], [-6.151, 1.777, -4.719], [-1.536, 4.434, -4.727], [-3.072, 1.771, -4.726], [-10.765, -0.888, -2.836], [-7.69, -0.888, -2.836], [-9.227, 1.776, -2.836], [-4.614, -0.888, -2.836], [-6.152, 1.776, -2.836], [-1.538, 4.44, -2.836], [-3.076, 1.776, -2.836], [-9.227, 0.0, -2.205], [-6.152, 0.0, -2.205], [-7.69, 2.664, -2.205], [-3.076, 0.0, -2.205], [-4.614, 2.664, -2.205], [0.0, 0.0, -2.205], [-1.538, 2.664, -2.205], [-9.227, 0.0, -0.312], [-6.152, 0.0, -0.312], [-7.69, 2.664, -0.312], [-3.076, 0.0, -0.312], [-4.614, 2.664, -0.312], [0.0, 0.0, -0.312], [-1.538, 2.664, -0.312], [-10.765, -0.888, 0.312], [-7.69, -0.888, 0.312], [-9.227, 1.776, 0.312], [-4.614, -0.888, 0.312], [-6.152, 1.776, 0.312], [-1.538, 4.44, 0.312], [-3.076, 1.776, 0.312], [-10.765, -0.888, 2.199], [-7.69, -0.888, 2.199], [-9.227, 1.776, 2.199], [-4.614, -0.888, 2.199], [-6.152, 1.776, 2.199], [-1.538, 4.44, 2.199], [-3.076, 1.776, 2.199], [-1.538, 0.888, 2.83], [-9.227, -1.776, 2.83], [-10.765, 0.888, 2.83], [-6.152, 3.552, 2.83], [-7.69, 0.888, 2.83], [-3.076, 3.552, 2.83], [-4.614, 0.888, 2.83], [-1.533, 0.89, 4.73], [-9.232, -1.78, 4.739], [-10.76, 0.89, 4.735], [-6.158, 3.553, 4.725], [-7.691, 0.881, 4.735], [-3.071, 3.557, 4.719], [-4.614, 0.896, 4.724], [-10.767, -0.882, 5.358], [-7.697, -0.897, 5.362], [-9.22, 1.772, 5.363], [-4.614, -0.884, 5.322], [-6.158, 1.778, 5.344], [-1.534, 4.44, 5.347], [-3.069, 1.784, 5.336], [-4.612, -0.886, 7.196], [-3.064, 1.79, 7.226], [-6.158, 1.773, 7.238], [-1.532, 4.444, 7.248], [-0.006, 1.791, 7.265], [-9.215, 1.77, 7.273], [-7.699, -0.907, 7.273], [-3.089, 0.012, 7.822], [-4.612, 2.669, 7.822], [-6.143, -0.012, 7.835], [-10.753, -2.652, 7.861], [-1.546, 2.676, 7.898], [-9.231, -0.004, 7.906], [-7.679, 2.646, 7.924], [-4.612, 2.661, 9.691], [-3.11, 0.028, 9.7], [-6.126, -0.031, 9.705], [-10.75, -2.622, 9.746], [-9.239, -0.003, 9.832], [-1.563, 2.706, 9.878], [-7.665, 2.63, 9.913], [-1.558, 4.557, 10.299], [-4.607, -0.918, 10.364], [-6.048, 1.703, 10.398], [-7.652, -0.864, 10.413], [-3.151, 1.764, 10.421], [-9.274, 1.776, 10.465], [-0.027, 1.776, 10.486], [-1.503, 0.349, 12.535], [-1.851, 3.0, 12.591], [-7.103, -0.387, 12.674], [-7.414, 2.277, 12.68], [-4.858, 3.672, 12.795], [-10.031, 1.791, 12.951], [-4.476, 0.969, 13.065], [-9.753, -0.831, 13.3], [-0.954, 3.265, 15.186], [-6.33, 1.981, 15.194], [-1.492, 0.603, 15.282], [-6.834, -0.7, 15.311], [-3.733, 3.32, 15.696], [-9.089, 1.941, 15.785], [-9.585, -0.725, 16.043], [-4.226, 0.657, 15.888], [-0.248, 0.711, 17.777], [-5.632, -0.641, 17.802], [-6.135, 2.018, 17.919], [-0.745, 3.375, 17.935], [-2.995, 0.719, 18.4], [-8.326, -0.594, 18.648], [-8.858, 2.079, 18.599], [-3.498, 3.376, 18.56], [-10.257, 0.801, 20.505], [-4.865, 2.087, 20.434], [-5.394, -0.585, 20.552], [-10.81, -1.823, 20.474]]}, "structure_relaxed_in_r2scan": {"lattice_angstrom": [[0.0, 5.327, 0.0], [-10.765, -2.664, 0.0], [-4.945, -1.568, 36.001]], "species": ["Sc", "Sc", "Ge", "Ge", "Ge", "Ge", "Sc", "Sc", "Sc", "Si", "Sc", "Sc", "C", "C", "C", "C", "C", "C", "C", "Si", "Si", "Si", "Si", "Si", "Si", "Si", "C", "C", "C", "C", "C", "C", "C", "Si", "Si", "Si", "Si", "Si", "Si", "Si", "C", "C", "C", "C", "C", "C", "C", "Si", "Si", "Si", "Si", "Si", "Si", "Si", "C", "C", "C", "C", "C", "C", "C", "Si", "Si", "Si", "Si", "Si", "Si", "Si", "C", "C", "C", "C", "C", "C", "C", "Si", "Si", "Si", "Si", "Si", "Si", "Si", "C", "C", "C", "C", "C", "C", "C", "Si", "Si", "Si", "Si", "Si", "Si", "Si", "C", "C", "C", "C", "C", "C", "C", "Si", "Si", "Si", "Si", "Si", "Si", "Si", "C", "C", "C", "C", "C", "C", "C", "Si", "Si", "Si", "Si", "Si", "Si", "Si", "C", "C", "C", "C", "C", "C", "C", "Si", "Si", "Si", "Si", "Si", "Si", "Si", "Ge", "Sc", "Si", "Sc", "Ge", "Ge", "Sc", "Sc", "Ge", "Ge", "Sc", "Sc", "Sc", "Sc", "Ge", "Ge", "Ge", "Ge", "Sc", "Sc", "Sc", "Sc", "Ge", "Ge", "Ge", "Ge", "Sc", "Sc"], "cartesian_positions_angstrom": [[-2.586, 3.635, -14.947], [-7.991, 2.349, -14.955], [-8.581, -0.289, -14.891], [-3.05, 0.93, -14.413], [-5.554, 3.563, -13.303], [-9.755, -1.697, -13.147], [-10.464, 0.944, -12.436], [-7.633, -0.262, -12.306], [-4.892, 1.015, -12.236], [-7.678, 2.382, -12.234], [-1.505, 0.875, -12.07], [-3.16, 3.5, -11.897], [-1.53, 2.617, -10.481], [-3.103, -0.037, -10.479], [-0.028, 5.289, -10.441], [-9.202, 0.055, -10.412], [-6.174, 0.05, -10.389], [-4.595, 2.624, -10.37], [-7.688, 2.732, -10.352], [-10.708, -0.9, -9.828], [-9.241, 1.795, -9.774], [-4.685, -0.899, -9.777], [-1.511, 4.394, -9.782], [-6.156, 1.799, -9.733], [-3.088, 1.716, -9.751], [-7.7, -0.82, -9.704], [-10.765, -0.894, -7.909], [-1.55, 4.422, -7.893], [-4.618, -0.889, -7.882], [-9.233, 1.794, -7.872], [-3.065, 1.755, -7.872], [-6.156, 1.791, -7.849], [-7.693, -0.873, -7.839], [-10.764, 0.881, -7.261], [-1.527, 0.876, -7.256], [-3.081, 3.542, -7.253], [-9.236, -1.77, -7.238], [-4.618, 0.885, -7.241], [-7.699, 0.907, -7.228], [-6.154, 3.56, -7.226], [-1.534, 0.882, -5.358], [-9.232, -1.771, -5.346], [-10.768, 0.884, -5.36], [-6.152, 3.558, -5.34], [-7.693, 0.895, -5.34], [-3.079, 3.548, -5.356], [-4.614, 0.887, -5.349], [-10.768, -0.888, -4.724], [-7.693, -0.883, -4.72], [-9.233, 1.778, -4.724], [-4.613, -0.888, -4.721], [-6.152, 1.779, -4.721], [-1.538, 4.435, -4.728], [-3.074, 1.772, -4.727], [-10.765, -0.888, -2.836], [-7.69, -0.888, -2.836], [-9.227, 1.776, -2.836], [-4.614, -0.888, -2.836], [-6.152, 1.776, -2.836], [-1.538, 4.44, -2.836], [-3.076, 1.776, -2.836], [-9.227, 0.0, -2.205], [-6.152, 0.0, -2.205], [-7.69, 2.664, -2.205], [-3.076, 0.0, -2.205], [-4.614, 2.664, -2.205], [0.0, 0.0, -2.205], [-1.538, 2.664, -2.205], [-9.227, 0.0, -0.312], [-6.152, 0.0, -0.312], [-7.69, 2.664, -0.312], [-3.076, 0.0, -0.312], [-4.614, 2.664, -0.312], [0.0, 0.0, -0.312], [-1.538, 2.664, -0.312], [-10.765, -0.888, 0.312], [-7.69, -0.888, 0.312], [-9.227, 1.776, 0.312], [-4.614, -0.888, 0.312], [-6.152, 1.776, 0.312], [-1.538, 4.44, 0.312], [-3.076, 1.776, 0.312], [-10.765, -0.888, 2.199], [-7.69, -0.888, 2.199], [-9.227, 1.776, 2.199], [-4.614, -0.888, 2.199], [-6.152, 1.776, 2.199], [-1.538, 4.44, 2.199], [-3.076, 1.776, 2.199], [-1.538, 0.888, 2.83], [-9.227, -1.776, 2.83], [-10.765, 0.888, 2.83], [-6.152, 3.552, 2.83], [-7.69, 0.888, 2.83], [-3.076, 3.552, 2.83], [-4.614, 0.888, 2.83], [-1.535, 0.89, 4.728], [-9.234, -1.776, 4.735], [-10.762, 0.892, 4.731], [-6.159, 3.555, 4.72], [-7.693, 0.885, 4.73], [-3.072, 3.557, 4.715], [-4.613, 0.898, 4.721], [-10.77, -0.878, 5.362], [-7.698, -0.894, 5.36], [-9.223, 1.777, 5.364], [-4.615, -0.883, 5.323], [-6.159, 1.781, 5.344], [-1.535, 4.439, 5.35], [-3.069, 1.786, 5.341], [-4.615, -0.882, 7.189], [-3.068, 1.794, 7.229], [-6.159, 1.779, 7.232], [-1.536, 4.446, 7.246], [-0.01, 1.794, 7.266], [-9.221, 1.779, 7.267], [-7.701, -0.9, 7.263], [-3.092, 0.014, 7.825], [-4.616, 2.677, 7.83], [-6.144, -0.005, 7.833], [-10.76, -2.646, 7.871], [-1.549, 2.682, 7.91], [-9.234, 0.004, 7.905], [-7.68, 2.652, 7.919], [-4.617, 2.686, 9.69], [-3.111, 0.027, 9.693], [-6.131, -0.018, 9.693], [-10.761, -2.62, 9.753], [-9.23, 0.013, 9.818], [-1.563, 2.711, 9.891], [-7.669, 2.643, 9.896], [-1.567, 4.569, 10.317], [-4.617, -0.896, 10.368], [-6.037, 1.711, 10.425], [-7.652, -0.852, 10.402], [-3.167, 1.762, 10.432], [-9.277, 1.789, 10.449], [-0.002, 1.792, 10.521], [-1.568, 0.248, 12.61], [-1.869, 2.907, 12.586], [-7.134, -0.43, 12.67], [-7.447, 2.224, 12.66], [-4.92, 3.636, 12.846], [-10.08, 1.767, 13.008], [-4.496, 0.941, 13.009], [-9.768, -0.862, 13.327], [-0.894, 3.231, 15.146], [-6.331, 1.994, 15.155], [-1.47, 0.58, 15.269], [-6.834, -0.682, 15.292], [-3.736, 3.318, 15.677], [-9.094, 1.902, 15.809], [-9.574, -0.765, 16.046], [-4.222, 0.664, 15.85], [-0.239, 0.679, 17.774], [-5.614, -0.65, 17.778], [-6.09, 2.005, 17.903], [-0.716, 3.347, 17.931], [-2.974, 0.711, 18.374], [-8.294, -0.607, 18.608], [-8.798, 2.07, 18.613], [-3.481, 3.365, 18.542], [-10.21, 0.745, 20.488], [-4.825, 2.069, 20.434], [-5.372, -0.607, 20.52], [-10.783, -1.864, 20.454]]}}, {"contact_face": "(001)", "contact_strains_percent": [3.6, -2.3], "area_angstrom2": 41.0, "formula": "C45Ge12Sc15Si46", "electron_barrier_eV": 1.28, "hole_barrier_eV": 1.86, "interface_energy_J_per_m2": 1.72, "rough_electron_barrier_at_the_opposite_face_eV": 1.13, "k_mesh": [6, 4, 1], "largest_force_eV_per_angstrom": 0.06, "relaxation_settled": true, "thickest_mixed_layer_angstrom": 0.0, "contact_atoms": 27, "contact_atoms_over_3.6_angstrom_from_the_semiconductors": 17, "structure_from_the_learned_potential": {"lattice_angstrom": [[0.0, 5.327, 0.0], [-7.689, -2.664, 0.0], [2.122, 0.958, 36.472]], "species": ["Sc", "Ge", "Sc", "Ge", "Ge", "Sc", "Sc", "Sc", "C", "C", "C", "C", "C", "Si", "Si", "Si", "Si", "Si", "C", "C", "C", "C", "C", "Si", "Si", "Si", "Si", "Si", "C", "C", "C", "C", "C", "Si", "Si", "Si", "Si", "Si", "C", "C", "C", "C", "C", "Si", "Si", "Si", "Si", "Si", "C", "C", "C", "C", "C", "Si", "Si", "Si", "Si", "Si", "C", "C", "C", "C", "C", "Si", "Si", "Si", "Si", "Si", "C", "C", "C", "C", "C", "Si", "Si", "Si", "Si", "Si", "C", "C", "C", "C", "C", "Si", "Si", "Si", "Si", "Si", "C", "C", "C", "C", "C", "Si", "Si", "Si", "Si", "Si", "Si", "Sc", "Sc", "Ge", "Ge", "Sc", "Sc", "Ge", "Ge", "Ge", "Sc", "Sc", "Sc", "Sc", "Ge", "Ge", "Ge", "Ge", "Sc", "Sc"], "cartesian_positions_angstrom": [[-3.115, 2.079, -14.489], [-0.27, 0.559, -14.457], [-7.023, 0.692, -14.394], [-4.259, -0.668, -14.079], [-1.295, 2.294, -12.446], [-1.746, -0.428, -12.383], [-6.359, -1.739, -12.138], [-4.57, 0.911, -11.843], [-0.034, 0.021, -10.442], [-6.105, -0.056, -10.434], [-4.671, 2.626, -10.43], [-3.066, 0.01, -10.421], [-1.528, 2.726, -10.382], [-7.69, -0.868, -9.781], [-3.053, 1.807, -9.776], [-6.228, 1.739, -9.778], [-4.579, -0.956, -9.758], [-1.53, 4.481, -9.723], [-3.078, 1.782, -7.884], [-7.685, -0.886, -7.88], [-6.164, 1.764, -7.884], [-4.607, -0.899, -7.871], [-1.539, 4.444, -7.852], [-4.616, 0.884, -7.256], [-6.152, -1.783, -7.249], [-1.536, 0.897, -7.24], [-7.689, 0.881, -7.231], [-3.077, 3.549, -7.228], [-1.538, 0.89, -5.35], [-6.152, -1.779, -5.356], [-7.69, 0.886, -5.345], [-3.074, 3.55, -5.344], [-4.614, 0.887, -5.36], [-7.688, -0.89, -4.722], [-4.615, -0.889, -4.726], [-6.15, 1.774, -4.725], [-1.537, 4.44, -4.722], [-3.077, 1.774, -4.723], [-7.69, -0.888, -2.836], [-4.614, -0.888, -2.836], [-6.152, 1.776, -2.836], [-1.538, 4.44, -2.836], [-3.076, 1.776, -2.836], [-6.152, 0.0, -2.205], [-3.076, 0.0, -2.205], [-4.614, 2.664, -2.205], [0.0, 0.0, -2.205], [-1.538, 2.664, -2.205], [-6.152, 0.0, -0.312], [-3.076, 0.0, -0.312], [-4.614, 2.664, -0.312], [0.0, 0.0, -0.312], [-1.538, 2.664, -0.312], [-7.69, -0.888, 0.312], [-4.614, -0.888, 0.312], [-6.152, 1.776, 0.312], [-1.538, 4.44, 0.312], [-3.076, 1.776, 0.312], [-7.69, -0.888, 2.199], [-4.614, -0.888, 2.199], [-6.152, 1.776, 2.199], [-1.538, 4.44, 2.199], [-3.076, 1.776, 2.199], [-1.538, 0.888, 2.83], [-6.152, -1.776, 2.83], [-7.69, 0.888, 2.83], [-3.076, 3.552, 2.83], [-4.614, 0.888, 2.83], [-1.541, 0.886, 4.729], [-6.152, -1.77, 4.723], [-7.689, 0.889, 4.731], [-3.07, 3.551, 4.729], [-4.614, 0.892, 4.732], [-7.695, -0.891, 5.343], [-4.608, -0.89, 5.339], [-6.154, 1.786, 5.344], [-1.534, 4.441, 5.356], [-3.075, 1.777, 5.355], [-0.009, 1.772, 7.236], [-4.603, -0.896, 7.227], [-6.159, 1.793, 7.24], [-1.53, 4.444, 7.262], [-3.073, 1.776, 7.257], [-6.148, 0.002, 7.802], [-4.614, 2.659, 7.877], [-1.534, 2.67, 7.884], [-3.076, -0.005, 7.875], [-0.004, 0.01, 7.9], [-6.142, -0.001, 9.644], [-1.518, 2.685, 9.792], [-3.083, -0.013, 9.776], [-4.618, 2.633, 9.804], [-7.696, -2.645, 9.872], [-4.672, -0.883, 10.373], [-7.634, -0.808, 10.381], [-6.155, 1.708, 10.393], [-3.045, 1.756, 10.423], [-1.58, 4.434, 10.5], [-6.561, 0.245, 12.542], [-7.727, -2.477, 12.638], [-3.632, -0.914, 12.837], [-2.747, 1.789, 12.833], [-5.912, -1.238, 14.505], [-0.908, 2.904, 14.617], [-4.871, 1.559, 14.625], [-1.978, 0.127, 14.684], [-2.726, 1.822, 16.49], [-6.572, 0.446, 16.506], [-3.823, -0.98, 16.51], [-7.6, -2.32, 16.522], [-0.987, 2.925, 18.378], [-4.804, 1.586, 18.349], [-2.036, 0.143, 18.355], [-5.875, -1.2, 18.382], [-2.751, 1.802, 20.288], [-6.59, 0.535, 20.21], [-3.748, -0.936, 20.266], [-7.693, -2.264, 20.262]]}, "structure_relaxed_in_r2scan": {"lattice_angstrom": [[0.0, 5.327, 0.0], [-7.689, -2.664, 0.0], [2.041, 1.019, 36.462]], "species": ["Sc", "Ge", "Sc", "Ge", "Ge", "Sc", "Sc", "Sc", "C", "C", "C", "C", "C", "Si", "Si", "Si", "Si", "Si", "C", "C", "C", "C", "C", "Si", "Si", "Si", "Si", "Si", "C", "C", "C", "C", "C", "Si", "Si", "Si", "Si", "Si", "C", "C", "C", "C", "C", "Si", "Si", "Si", "Si", "Si", "C", "C", "C", "C", "C", "Si", "Si", "Si", "Si", "Si", "C", "C", "C", "C", "C", "Si", "Si", "Si", "Si", "Si", "C", "C", "C", "C", "C", "Si", "Si", "Si", "Si", "Si", "C", "C", "C", "C", "C", "Si", "Si", "Si", "Si", "Si", "C", "C", "C", "C", "C", "Si", "Si", "Si", "Si", "Si", "Si", "Sc", "Sc", "Ge", "Ge", "Sc", "Sc", "Ge", "Ge", "Ge", "Sc", "Sc", "Sc", "Sc", "Ge", "Ge", "Ge", "Ge", "Sc", "Sc"], "cartesian_positions_angstrom": [[-3.098, 2.09, -14.489], [-0.197, 0.496, -14.434], [-7.0, 0.637, -14.382], [-4.243, -0.652, -14.107], [-1.334, 2.287, -12.432], [-1.73, -0.448, -12.379], [-6.37, -1.746, -12.141], [-4.553, 0.922, -11.834], [-0.031, 0.022, -10.44], [-6.11, -0.036, -10.447], [-4.672, 2.639, -10.433], [-3.072, 0.016, -10.415], [-1.533, 2.723, -10.378], [-7.696, -0.864, -9.787], [-3.058, 1.816, -9.772], [-6.22, 1.75, -9.776], [-4.592, -0.941, -9.764], [-1.532, 4.481, -9.723], [-3.081, 1.785, -7.878], [-7.686, -0.882, -7.882], [-6.164, 1.766, -7.88], [-4.61, -0.896, -7.873], [-1.54, 4.448, -7.851], [-4.618, 0.885, -7.254], [-6.155, -1.78, -7.25], [-1.537, 0.899, -7.242], [-7.691, 0.886, -7.233], [-3.078, 3.554, -7.232], [-1.539, 0.892, -5.349], [-6.154, -1.778, -5.353], [-7.691, 0.888, -5.344], [-3.076, 3.552, -5.343], [-4.615, 0.887, -5.355], [-7.69, -0.888, -4.722], [-4.616, -0.888, -4.725], [-6.152, 1.775, -4.724], [-1.539, 4.442, -4.722], [-3.078, 1.776, -4.723], [-7.69, -0.888, -2.836], [-4.614, -0.888, -2.836], [-6.152, 1.776, -2.836], [-1.538, 4.44, -2.836], [-3.076, 1.776, -2.836], [-6.152, 0.0, -2.205], [-3.076, 0.0, -2.205], [-4.614, 2.664, -2.205], [0.0, 0.0, -2.205], [-1.538, 2.664, -2.205], [-6.152, 0.0, -0.312], [-3.076, 0.0, -0.312], [-4.614, 2.664, -0.312], [0.0, 0.0, -0.312], [-1.538, 2.664, -0.312], [-7.69, -0.888, 0.312], [-4.614, -0.888, 0.312], [-6.152, 1.776, 0.312], [-1.538, 4.44, 0.312], [-3.076, 1.776, 0.312], [-7.69, -0.888, 2.199], [-4.614, -0.888, 2.199], [-6.152, 1.776, 2.199], [-1.538, 4.44, 2.199], [-3.076, 1.776, 2.199], [-1.538, 0.888, 2.83], [-6.152, -1.776, 2.83], [-7.69, 0.888, 2.83], [-3.076, 3.552, 2.83], [-4.614, 0.888, 2.83], [-1.534, 0.886, 4.724], [-6.147, -1.773, 4.72], [-7.682, 0.886, 4.727], [-3.063, 3.554, 4.722], [-4.609, 0.889, 4.73], [-7.687, -0.894, 5.348], [-4.602, -0.894, 5.342], [-6.149, 1.785, 5.35], [-1.524, 4.44, 5.354], [-3.068, 1.78, 5.35], [0.006, 1.769, 7.24], [-4.594, -0.9, 7.224], [-6.148, 1.788, 7.243], [-1.515, 4.443, 7.251], [-3.061, 1.782, 7.24], [-6.131, -0.001, 7.817], [-4.601, 2.653, 7.883], [-1.52, 2.671, 7.881], [-3.061, -0.0, 7.855], [0.008, 0.006, 7.911], [-6.119, -0.004, 9.662], [-1.508, 2.673, 9.782], [-3.065, -0.002, 9.722], [-4.596, 2.632, 9.813], [-7.68, -2.65, 9.897], [-4.618, -0.877, 10.396], [-7.622, -0.804, 10.383], [-6.129, 1.706, 10.405], [-3.023, 1.74, 10.395], [-1.6, 4.427, 10.508], [-6.74, 0.238, 12.576], [-7.797, -2.498, 12.639], [-3.69, -0.997, 12.882], [-2.763, 1.733, 12.819], [-5.952, -1.243, 14.464], [-0.971, 2.909, 14.633], [-4.884, 1.547, 14.607], [-2.025, 0.113, 14.696], [-2.782, 1.838, 16.501], [-6.613, 0.481, 16.514], [-3.878, -0.972, 16.499], [-7.64, -2.289, 16.511], [-1.014, 2.92, 18.36], [-4.848, 1.582, 18.361], [-2.073, 0.131, 18.351], [-5.906, -1.196, 18.368], [-2.778, 1.809, 20.28], [-6.645, 0.548, 20.241], [-3.802, -0.914, 20.263], [-7.72, -2.243, 20.261]]}}, {"contact_face": "(111)", "contact_strains_percent": [1.9, -2.2], "area_angstrom2": 57.4, "formula": "C63Ge17Sc20Si65", "electron_barrier_eV": 1.09, "hole_barrier_eV": 2.04, "interface_energy_J_per_m2": 1.79, "rough_electron_barrier_at_the_opposite_face_eV": 1.72, "k_mesh": [6, 4, 1], "largest_force_eV_per_angstrom": 0.066, "relaxation_settled": true, "thickest_mixed_layer_angstrom": 0.1, "contact_atoms": 37, "contact_atoms_over_3.6_angstrom_from_the_semiconductors": 22, "structure_from_the_learned_potential": {"lattice_angstrom": [[0.0, 5.327, 0.0], [-10.765, -2.664, 0.0], [-1.755, -0.098, 35.947]], "species": ["Sc", "Ge", "Sc", "Ge", "Ge", "Sc", "Ge", "Sc", "Sc", "Si", "Sc", "C", "C", "C", "C", "C", "C", "C", "Si", "Si", "Si", "Si", "Si", "Si", "Si", "C", "C", "C", "C", "C", "C", "C", "Si", "Si", "Si", "Si", "Si", "Si", "Si", "C", "C", "C", "C", "C", "C", "C", "Si", "Si", "Si", "Si", "Si", "Si", "Si", "C", "C", "C", "C", "C", "C", "C", "Si", "Si", "Si", "Si", "Si", "Si", "Si", "C", "C", "C", "C", "C", "C", "C", "Si", "Si", "Si", "Si", "Si", "Si", "Si", "C", "C", "C", "C", "C", "C", "C", "Si", "Si", "Si", "Si", "Si", "Si", "Si", "C", "C", "C", "C", "C", "C", "C", "Si", "Si", "Si", "Si", "Si", "Si", "Si", "C", "C", "C", "C", "C", "C", "C", "Si", "Si", "Si", "Si", "Si", "Si", "Si", "C", "C", "C", "C", "C", "C", "C", "Si", "Si", "Si", "Si", "Si", "Si", "Si", "Ge", "Sc", "Sc", "Si", "Sc", "Ge", "Ge", "Sc", "Ge", "Ge", "Sc", "Sc", "Sc", "Sc", "Ge", "Ge", "Ge", "Ge", "Sc", "Sc", "Sc", "Sc", "Ge", "Ge", "Ge", "Ge", "Sc", "Sc"], "cartesian_positions_angstrom": [[-8.33, -0.205, -14.818], [-5.774, -1.341, -14.711], [-3.012, 3.738, -14.725], [-0.458, 2.627, -14.672], [-10.144, -1.616, -13.033], [-7.548, 2.559, -12.664], [-4.588, 2.563, -12.534], [-5.354, -0.098, -12.281], [-2.057, 1.166, -12.302], [-8.443, -0.112, -12.15], [-0.067, 3.726, -12.072], [-1.527, 2.633, -10.505], [-3.114, 0.041, -10.475], [-7.687, 2.665, -10.391], [-9.197, 0.008, -10.388], [-0.041, 5.261, -10.397], [-4.625, 2.689, -10.368], [-6.143, 0.006, -10.282], [-0.006, 1.707, -9.822], [-1.61, 4.419, -9.814], [-6.176, 1.784, -9.77], [-4.591, -0.864, -9.732], [-9.201, 1.808, -9.768], [-7.645, -0.923, -9.742], [-3.085, 1.794, -9.786], [-10.764, -0.894, -7.912], [-1.557, 4.424, -7.899], [-3.072, 1.779, -7.885], [-6.147, 1.788, -7.86], [-9.232, 1.773, -7.871], [-4.601, -0.89, -7.846], [-7.696, -0.89, -7.847], [-0.007, 3.544, -7.271], [-1.535, 0.878, -7.271], [-9.232, -1.779, -7.243], [-4.612, 0.894, -7.243], [-7.687, 0.889, -7.24], [-6.152, 3.554, -7.229], [-3.072, 3.545, -7.233], [-1.537, 0.884, -5.366], [-9.232, -1.776, -5.347], [-10.769, 0.884, -5.364], [-6.15, 3.554, -5.337], [-7.69, 0.891, -5.344], [-3.074, 3.548, -5.344], [-4.61, 0.89, -5.347], [-10.768, -0.889, -4.731], [-7.692, -0.887, -4.726], [-9.232, 1.774, -4.73], [-4.612, -0.887, -4.724], [-6.151, 1.776, -4.724], [-1.536, 4.438, -4.73], [-3.072, 1.772, -4.727], [-10.765, -0.888, -2.836], [-7.69, -0.888, -2.836], [-9.227, 1.776, -2.836], [-4.614, -0.888, -2.836], [-6.152, 1.776, -2.836], [-1.538, 4.44, -2.836], [-3.076, 1.776, -2.836], [-9.227, 0.0, -2.205], [-6.152, 0.0, -2.205], [-7.69, 2.664, -2.205], [-3.076, 0.0, -2.205], [-4.614, 2.664, -2.205], [0.0, 0.0, -2.205], [-1.538, 2.664, -2.205], [-9.227, 0.0, -0.312], [-6.152, 0.0, -0.312], [-7.69, 2.664, -0.312], [-3.076, 0.0, -0.312], [-4.614, 2.664, -0.312], [0.0, 0.0, -0.312], [-1.538, 2.664, -0.312], [-10.765, -0.888, 0.312], [-7.69, -0.888, 0.312], [-9.227, 1.776, 0.312], [-4.614, -0.888, 0.312], [-6.152, 1.776, 0.312], [-1.538, 4.44, 0.312], [-3.076, 1.776, 0.312], [-10.765, -0.888, 2.199], [-7.69, -0.888, 2.199], [-9.227, 1.776, 2.199], [-4.614, -0.888, 2.199], [-6.152, 1.776, 2.199], [-1.538, 4.44, 2.199], [-3.076, 1.776, 2.199], [-1.538, 0.888, 2.83], [-9.227, -1.776, 2.83], [-10.765, 0.888, 2.83], [-6.152, 3.552, 2.83], [-7.69, 0.888, 2.83], [-3.076, 3.552, 2.83], [-4.614, 0.888, 2.83], [-1.535, 0.893, 4.724], [-9.222, -1.783, 4.735], [-10.759, 0.887, 4.73], [-6.155, 3.556, 4.733], [-7.686, 0.885, 4.738], [-3.077, 3.558, 4.722], [-4.619, 0.891, 4.724], [-10.756, -0.89, 5.344], [-7.693, -0.89, 5.365], [-9.221, 1.767, 5.36], [-4.614, -0.885, 5.346], [-6.151, 1.783, 5.351], [-1.536, 4.444, 5.333], [-3.082, 1.78, 5.331], [-3.089, 1.786, 7.214], [-1.535, 4.445, 7.218], [-10.753, -0.897, 7.239], [-4.614, -0.879, 7.242], [-6.149, 1.794, 7.25], [-9.217, 1.758, 7.271], [-7.697, -0.888, 7.282], [-1.542, 2.657, 7.811], [-3.07, 0.018, 7.84], [-10.76, 2.651, 7.857], [-6.148, 0.022, 7.861], [-4.608, 2.677, 7.882], [-7.685, 2.657, 7.896], [-9.24, -0.012, 7.918], [-1.546, 2.631, 9.661], [-6.143, 0.054, 9.743], [-3.053, 0.03, 9.742], [0.004, 5.284, 9.76], [-4.598, 2.689, 9.826], [-7.684, 2.656, 9.827], [-9.25, -0.03, 9.905], [-1.546, 4.382, 10.311], [-4.605, -0.813, 10.334], [-0.108, 1.704, 10.412], [-7.629, -0.882, 10.41], [-3.025, 1.797, 10.434], [-9.236, 1.783, 10.464], [-6.128, 1.793, 10.49], [-1.452, 3.68, 12.584], [-4.377, 3.3, 12.672], [-9.6, -0.211, 12.66], [-6.957, -0.688, 12.671], [-2.085, 0.988, 13.116], [-4.967, 0.716, 13.123], [-10.244, 2.501, 13.227], [-7.468, 2.084, 13.169], [-4.106, -0.645, 15.188], [-9.469, 0.838, 15.185], [-1.503, 3.637, 15.292], [-6.89, -0.414, 15.321], [-4.778, 2.122, 15.822], [-10.15, -1.736, 15.886], [-2.202, 1.072, 15.918], [-7.58, 2.379, 15.988], [-1.352, 4.797, 17.795], [-6.723, 0.795, 17.845], [-9.535, 1.029, 17.946], [-4.145, -0.323, 17.954], [-2.104, 2.251, 18.479], [-7.47, 3.585, 18.516], [-10.287, -1.504, 18.634], [-4.886, 2.464, 18.648], [-9.385, 2.225, 20.454], [-4.038, 0.861, 20.55], [-6.825, 1.109, 20.631], [-1.468, 5.06, 20.532]]}, "structure_relaxed_in_r2scan": {"lattice_angstrom": [[0.0, 5.327, 0.0], [-10.765, -2.664, 0.0], [-1.827, -0.059, 35.942]], "species": ["Sc", "Ge", "Sc", "Ge", "Ge", "Sc", "Ge", "Sc", "Sc", "Si", "Sc", "C", "C", "C", "C", "C", "C", "C", "Si", "Si", "Si", "Si", "Si", "Si", "Si", "C", "C", "C", "C", "C", "C", "C", "Si", "Si", "Si", "Si", "Si", "Si", "Si", "C", "C", "C", "C", "C", "C", "C", "Si", "Si", "Si", "Si", "Si", "Si", "Si", "C", "C", "C", "C", "C", "C", "C", "Si", "Si", "Si", "Si", "Si", "Si", "Si", "C", "C", "C", "C", "C", "C", "C", "Si", "Si", "Si", "Si", "Si", "Si", "Si", "C", "C", "C", "C", "C", "C", "C", "Si", "Si", "Si", "Si", "Si", "Si", "Si", "C", "C", "C", "C", "C", "C", "C", "Si", "Si", "Si", "Si", "Si", "Si", "Si", "C", "C", "C", "C", "C", "C", "C", "Si", "Si", "Si", "Si", "Si", "Si", "Si", "C", "C", "C", "C", "C", "C", "C", "Si", "Si", "Si", "Si", "Si", "Si", "Si", "Ge", "Sc", "Sc", "Si", "Sc", "Ge", "Ge", "Sc", "Ge", "Ge", "Sc", "Sc", "Sc", "Sc", "Ge", "Ge", "Ge", "Ge", "Sc", "Sc", "Sc", "Sc", "Ge", "Ge", "Ge", "Ge", "Sc", "Sc"], "cartesian_positions_angstrom": [[-8.276, -0.232, -14.766], [-5.718, -1.315, -14.714], [-2.974, 3.7, -14.748], [-0.417, 2.619, -14.66], [-10.139, -1.628, -13.029], [-7.55, 2.54, -12.673], [-4.563, 2.513, -12.545], [-5.332, -0.147, -12.273], [-2.022, 1.17, -12.257], [-8.369, -0.148, -12.126], [-0.019, 3.695, -12.009], [-1.523, 2.642, -10.504], [-3.114, 0.042, -10.482], [-7.696, 2.679, -10.38], [-9.198, 0.014, -10.384], [-0.043, 5.27, -10.385], [-4.63, 2.705, -10.382], [-6.16, 0.021, -10.282], [-0.002, 1.714, -9.813], [-1.613, 4.431, -9.811], [-6.179, 1.8, -9.77], [-4.599, -0.851, -9.732], [-9.198, 1.814, -9.755], [-7.653, -0.913, -9.722], [-3.098, 1.801, -9.79], [-10.766, -0.89, -7.907], [-1.562, 4.427, -7.899], [-3.075, 1.784, -7.89], [-6.15, 1.794, -7.86], [-9.236, 1.778, -7.865], [-4.608, -0.885, -7.85], [-7.698, -0.884, -7.839], [-0.011, 3.549, -7.268], [-1.54, 0.881, -7.271], [-9.234, -1.774, -7.239], [-4.618, 0.899, -7.246], [-7.689, 0.897, -7.238], [-6.156, 3.558, -7.228], [-3.078, 3.551, -7.236], [-1.54, 0.885, -5.365], [-9.235, -1.774, -5.344], [-10.772, 0.885, -5.361], [-6.152, 3.558, -5.336], [-7.692, 0.894, -5.342], [-3.077, 3.549, -5.344], [-4.612, 0.892, -5.348], [-10.771, -0.888, -4.73], [-7.694, -0.884, -4.725], [-9.233, 1.776, -4.729], [-4.614, -0.885, -4.724], [-6.152, 1.78, -4.724], [-1.538, 4.438, -4.731], [-3.075, 1.774, -4.728], [-10.765, -0.888, -2.836], [-7.69, -0.888, -2.836], [-9.227, 1.776, -2.836], [-4.614, -0.888, -2.836], [-6.152, 1.776, -2.836], [-1.538, 4.44, -2.836], [-3.076, 1.776, -2.836], [-9.227, 0.0, -2.205], [-6.152, 0.0, -2.205], [-7.69, 2.664, -2.205], [-3.076, 0.0, -2.205], [-4.614, 2.664, -2.205], [0.0, 0.0, -2.205], [-1.538, 2.664, -2.205], [-9.227, 0.0, -0.312], [-6.152, 0.0, -0.312], [-7.69, 2.664, -0.312], [-3.076, 0.0, -0.312], [-4.614, 2.664, -0.312], [0.0, 0.0, -0.312], [-1.538, 2.664, -0.312], [-10.765, -0.888, 0.312], [-7.69, -0.888, 0.312], [-9.227, 1.776, 0.312], [-4.614, -0.888, 0.312], [-6.152, 1.776, 0.312], [-1.538, 4.44, 0.312], [-3.076, 1.776, 0.312], [-10.765, -0.888, 2.199], [-7.69, -0.888, 2.199], [-9.227, 1.776, 2.199], [-4.614, -0.888, 2.199], [-6.152, 1.776, 2.199], [-1.538, 4.44, 2.199], [-3.076, 1.776, 2.199], [-1.538, 0.888, 2.83], [-9.227, -1.776, 2.83], [-10.765, 0.888, 2.83], [-6.152, 3.552, 2.83], [-7.69, 0.888, 2.83], [-3.076, 3.552, 2.83], [-4.614, 0.888, 2.83], [-1.534, 0.889, 4.725], [-9.221, -1.786, 4.733], [-10.759, 0.883, 4.729], [-6.152, 3.553, 4.73], [-7.686, 0.883, 4.733], [-3.074, 3.552, 4.722], [-4.616, 0.885, 4.723], [-10.754, -0.895, 5.349], [-7.69, -0.891, 5.36], [-9.221, 1.763, 5.359], [-4.611, -0.891, 5.347], [-6.148, 1.779, 5.348], [-1.534, 4.44, 5.339], [-3.081, 1.774, 5.335], [-3.085, 1.773, 7.218], [-1.531, 4.435, 7.222], [-10.751, -0.906, 7.243], [-4.607, -0.89, 7.242], [-6.144, 1.786, 7.242], [-9.214, 1.754, 7.265], [-7.69, -0.89, 7.27], [-1.54, 2.645, 7.819], [-3.064, 0.006, 7.851], [-10.753, 2.64, 7.87], [-6.141, 0.015, 7.859], [-4.605, 2.663, 7.884], [-7.681, 2.656, 7.884], [-9.234, -0.018, 7.918], [-1.542, 2.626, 9.663], [-6.133, 0.036, 9.739], [-3.042, 0.006, 9.752], [0.022, 5.267, 9.768], [-4.598, 2.663, 9.823], [-7.673, 2.662, 9.794], [-9.24, -0.043, 9.897], [-1.524, 4.367, 10.321], [-4.597, -0.834, 10.348], [-0.105, 1.688, 10.417], [-7.624, -0.893, 10.401], [-3.022, 1.779, 10.451], [-9.196, 1.771, 10.472], [-6.139, 1.783, 10.473], [-1.42, 3.677, 12.6], [-4.346, 3.336, 12.7], [-9.568, -0.178, 12.608], [-6.917, -0.693, 12.676], [-2.144, 0.987, 13.152], [-5.003, 0.771, 13.228], [-10.299, 2.547, 13.297], [-7.506, 2.099, 13.166], [-4.119, -0.625, 15.205], [-9.497, 0.857, 15.166], [-1.527, 3.68, 15.285], [-6.916, -0.38, 15.306], [-4.821, 2.157, 15.854], [-10.193, -1.711, 15.902], [-2.247, 1.128, 15.932], [-7.624, 2.416, 16.004], [-1.366, 4.827, 17.799], [-6.748, 0.814, 17.831], [-9.554, 1.057, 17.95], [-4.171, -0.285, 17.972], [-2.141, 2.281, 18.488], [-7.488, 3.601, 18.523], [-10.321, -1.483, 18.656], [-4.915, 2.501, 18.646], [-9.417, 2.214, 20.469], [-4.057, 0.867, 20.58], [-6.851, 1.151, 20.612], [-1.481, 5.074, 20.534]]}}, {"contact_face": "(001)", "contact_strains_percent": [5.7, 2.2], "area_angstrom2": 65.5, "formula": "C72Ge19Sc22Si73", "electron_barrier_eV": 1.21, "hole_barrier_eV": 1.93, "interface_energy_J_per_m2": 1.81, "rough_electron_barrier_at_the_opposite_face_eV": 1.48, "k_mesh": [4, 4, 1], "largest_force_eV_per_angstrom": 0.03, "relaxation_settled": true, "thickest_mixed_layer_angstrom": 0.0, "contact_atoms": 41, "contact_atoms_over_3.6_angstrom_from_the_semiconductors": 27, "structure_from_the_learned_potential": {"lattice_angstrom": [[-1.538, 7.991, 0.0], [-7.689, -2.664, 0.0], [-1.5, -0.874, 36.162]], "species": ["Sc", "Sc", "Sc", "Ge", "Ge", "Ge", "Sc", "Ge", "Ge", "Sc", "Sc", "Sc", "C", "C", "C", "C", "C", "C", "C", "C", "Si", "Si", "Si", "Si", "Si", "Si", "Si", "Si", "C", "C", "C", "C", "C", "C", "C", "C", "Si", "Si", "Si", "Si", "Si", "Si", "Si", "Si", "C", "C", "C", "C", "C", "C", "C", "C", "Si", "Si", "Si", "Si", "Si", "Si", "Si", "Si", "C", "C", "C", "C", "C", "C", "C", "C", "Si", "Si", "Si", "Si", "Si", "Si", "Si", "Si", "C", "C", "C", "C", "C", "C", "C", "C", "Si", "Si", "Si", "Si", "Si", "Si", "Si", "Si", "C", "C", "C", "C", "C", "C", "C", "C", "Si", "Si", "Si", "Si", "Si", "Si", "Si", "Si", "C", "C", "C", "C", "C", "C", "C", "C", "Si", "Si", "Si", "Si", "Si", "Si", "Si", "Si", "C", "C", "C", "C", "C", "C", "C", "C", "Si", "Si", "Si", "Si", "Si", "Si", "Si", "Si", "C", "C", "C", "C", "C", "C", "C", "C", "Si", "Si", "Si", "Si", "Si", "Si", "Si", "Si", "Si", "Sc", "Sc", "Ge", "Ge", "Sc", "Ge", "Sc", "Sc", "Ge", "Ge", "Sc", "Sc", "Sc", "Sc", "Ge", "Ge", "Ge", "Ge", "Ge", "Ge", "Sc", "Sc", "Sc", "Sc", "Sc", "Sc", "Ge", "Ge", "Ge"], "cartesian_positions_angstrom": [[-1.809, -0.073, -14.296], [-5.459, 4.258, -14.293], [-7.481, 0.762, -14.29], [-3.016, 2.825, -14.144], [-8.58, 3.852, -14.142], [-4.758, -0.811, -14.024], [-2.044, 4.722, -12.416], [-1.341, 1.998, -12.403], [-7.023, 2.817, -12.401], [-6.42, -2.013, -12.122], [-4.549, 1.232, -12.119], [-4.717, 6.276, -11.82], [-3.105, 5.34, -10.464], [-6.129, -0.016, -10.448], [-1.56, 2.66, -10.424], [-7.701, 2.678, -10.422], [-3.118, -0.009, -10.402], [-6.168, 5.363, -10.403], [-7.64, -2.637, -10.368], [-4.615, 2.603, -10.369], [-3.021, 7.148, -9.808], [-4.629, 4.366, -9.808], [-7.668, -0.862, -9.781], [-6.166, 1.74, -9.78], [-1.562, 4.449, -9.771], [-3.078, 1.757, -9.753], [-7.678, 4.446, -9.753], [-4.657, -0.867, -9.693], [-3.078, 7.103, -7.897], [-4.617, 4.437, -7.897], [-1.541, 4.437, -7.892], [-6.161, 1.766, -7.877], [-7.689, -0.879, -7.877], [-3.07, 1.768, -7.863], [-7.682, 4.434, -7.863], [-4.618, -0.888, -7.827], [-4.608, 6.209, -7.251], [-1.54, 6.22, -7.251], [-3.084, 3.547, -7.251], [-1.532, 0.884, -7.245], [-6.148, 3.544, -7.245], [-7.689, 0.885, -7.24], [-6.159, -1.779, -7.231], [-4.617, 0.892, -7.231], [-1.536, 0.885, -5.351], [-3.074, 3.553, -5.357], [-6.155, -1.778, -5.342], [-7.692, 0.889, -5.348], [-1.539, 6.212, -5.357], [-4.609, 6.212, -5.354], [-4.615, 0.891, -5.342], [-6.148, 3.55, -5.35], [-7.691, -0.889, -4.723], [-1.539, 4.439, -4.725], [-4.612, -0.89, -4.727], [-6.153, 1.776, -4.723], [-7.689, 4.436, -4.727], [-3.075, 7.101, -4.726], [-3.074, 1.776, -4.726], [-4.612, 4.438, -4.726], [-7.69, -0.888, -2.836], [-1.538, 4.44, -2.836], [-4.614, -0.888, -2.836], [-6.152, 1.776, -2.836], [-7.69, 4.44, -2.836], [-3.076, 7.103, -2.836], [-3.076, 1.776, -2.836], [-4.614, 4.44, -2.836], [-6.152, 0.0, -2.205], [-7.69, 2.664, -2.205], [-3.076, 0.0, -2.205], [-4.614, 2.664, -2.205], [-6.152, 5.327, -2.205], [0.0, 0.0, -2.205], [-1.538, 2.664, -2.205], [-3.076, 5.327, -2.205], [-6.152, 0.0, -0.312], [-7.69, 2.664, -0.312], [-3.076, 0.0, -0.312], [-4.614, 2.664, -0.312], [-6.152, 5.327, -0.312], [0.0, 0.0, -0.312], [-1.538, 2.664, -0.312], [-3.076, 5.327, -0.312], [-7.69, -0.888, 0.312], [-1.538, 4.44, 0.312], [-4.614, -0.888, 0.312], [-6.152, 1.776, 0.312], [-7.69, 4.44, 0.312], [-3.076, 7.103, 0.312], [-3.076, 1.776, 0.312], [-4.614, 4.44, 0.312], [-7.69, -0.888, 2.199], [-1.538, 4.44, 2.199], [-4.614, -0.888, 2.199], [-6.152, 1.776, 2.199], [-7.69, 4.44, 2.199], [-3.076, 7.103, 2.199], [-3.076, 1.776, 2.199], [-4.614, 4.44, 2.199], [-1.538, 0.888, 2.83], [-3.076, 3.552, 2.83], [-6.152, -1.776, 2.83], [-7.69, 0.888, 2.83], [-1.538, 6.215, 2.83], [-4.614, 6.215, 2.83], [-4.614, 0.888, 2.83], [-6.152, 3.552, 2.83], [-1.533, 0.891, 4.733], [-3.071, 3.551, 4.724], [-6.155, -1.772, 4.73], [-7.688, 0.886, 4.733], [-1.542, 6.213, 4.727], [-4.614, 6.222, 4.728], [-4.611, 0.894, 4.727], [-6.156, 3.552, 4.728], [-7.688, -0.887, 5.366], [-1.536, 4.437, 5.35], [-4.618, -0.878, 5.342], [-6.152, 1.774, 5.35], [-7.699, 4.441, 5.342], [-3.074, 7.107, 5.352], [-3.07, 1.777, 5.351], [-4.611, 4.44, 5.33], [-4.608, 4.439, 7.209], [-7.706, 4.444, 7.233], [-4.624, -0.873, 7.235], [-1.53, 4.434, 7.247], [-3.065, 1.774, 7.248], [-3.072, 7.11, 7.252], [-6.152, 1.773, 7.249], [-7.686, -0.888, 7.281], [-6.152, 5.329, 7.802], [-4.608, 2.666, 7.847], [-3.073, 5.326, 7.849], [-7.686, 2.673, 7.864], [-3.08, -0.005, 7.87], [-1.535, 2.665, 7.899], [-6.153, 0.008, 7.904], [-1.542, 7.992, 7.907], [-6.143, 5.322, 9.658], [-3.07, 5.325, 9.733], [-4.606, 2.663, 9.728], [-7.674, 2.692, 9.763], [-3.091, -0.027, 9.772], [-1.54, 2.667, 9.819], [-1.54, 7.999, 9.862], [-6.157, 0.001, 9.858], [-4.625, 4.445, 10.339], [-7.639, 4.47, 10.375], [-4.616, -0.948, 10.376], [-3.102, 1.76, 10.399], [-1.533, 4.473, 10.398], [-6.133, 1.841, 10.434], [-3.121, 7.058, 10.446], [-7.712, -0.869, 10.526], [-6.562, 5.609, 12.562], [-6.053, 0.389, 12.673], [-1.796, 7.744, 12.67], [-3.002, 1.208, 12.751], [-0.976, 4.702, 12.748], [-3.952, 4.103, 12.93], [-6.488, -1.55, 14.527], [-3.441, -0.904, 14.552], [-7.06, 3.483, 14.549], [-2.478, 5.676, 14.58], [-4.597, 2.026, 14.573], [-1.412, 2.618, 14.606], [-1.852, 7.638, 16.446], [-5.976, 0.496, 16.446], [-3.932, 4.077, 16.465], [-2.858, 1.078, 16.436], [-8.486, 1.982, 16.436], [-6.405, 5.505, 16.412], [-4.537, 2.038, 18.292], [-2.468, 5.619, 18.293], [-6.561, -1.509, 18.261], [-7.03, 3.494, 18.268], [-3.44, -0.941, 18.267], [-1.399, 2.613, 18.265], [-1.772, 7.632, 20.142], [-5.933, 0.428, 20.14], [-3.877, 4.044, 20.147], [-2.785, 1.052, 20.113], [-8.429, 1.932, 20.115], [-6.364, 5.481, 20.137]]}, "structure_relaxed_in_r2scan": {"lattice_angstrom": [[-1.538, 7.991, 0.0], [-7.689, -2.664, 0.0], [-1.429, -0.922, 36.131]], "species": ["Sc", "Sc", "Sc", "Ge", "Ge", "Ge", "Sc", "Ge", "Ge", "Sc", "Sc", "Sc", "C", "C", "C", "C", "C", "C", "C", "C", "Si", "Si", "Si", "Si", "Si", "Si", "Si", "Si", "C", "C", "C", "C", "C", "C", "C", "C", "Si", "Si", "Si", "Si", "Si", "Si", "Si", "Si", "C", "C", "C", "C", "C", "C", "C", "C", "Si", "Si", "Si", "Si", "Si", "Si", "Si", "Si", "C", "C", "C", "C", "C", "C", "C", "C", "Si", "Si", "Si", "Si", "Si", "Si", "Si", "Si", "C", "C", "C", "C", "C", "C", "C", "C", "Si", "Si", "Si", "Si", "Si", "Si", "Si", "Si", "C", "C", "C", "C", "C", "C", "C", "C", "Si", "Si", "Si", "Si", "Si", "Si", "Si", "Si", "C", "C", "C", "C", "C", "C", "C", "C", "Si", "Si", "Si", "Si", "Si", "Si", "Si", "Si", "C", "C", "C", "C", "C", "C", "C", "C", "Si", "Si", "Si", "Si", "Si", "Si", "Si", "Si", "C", "C", "C", "C", "C", "C", "C", "C", "Si", "Si", "Si", "Si", "Si", "Si", "Si", "Si", "Si", "Sc", "Sc", "Ge", "Ge", "Sc", "Ge", "Sc", "Sc", "Ge", "Ge", "Sc", "Sc", "Sc", "Sc", "Ge", "Ge", "Ge", "Ge", "Ge", "Ge", "Sc", "Sc", "Sc", "Sc", "Sc", "Sc", "Ge", "Ge", "Ge"], "cartesian_positions_angstrom": [[-1.8, -0.057, -14.276], [-5.467, 4.247, -14.275], [-7.496, 0.773, -14.292], [-3.012, 2.854, -14.128], [-8.594, 3.84, -14.128], [-4.732, -0.822, -14.02], [-2.016, 4.712, -12.412], [-1.332, 1.996, -12.405], [-7.011, 2.816, -12.405], [-6.426, -2.053, -12.125], [-4.513, 1.259, -12.124], [-4.695, 6.261, -11.785], [-3.105, 5.343, -10.451], [-6.125, -0.017, -10.455], [-1.56, 2.654, -10.43], [-7.693, 2.685, -10.43], [-3.12, -0.005, -10.406], [-6.171, 5.366, -10.406], [-7.644, -2.638, -10.359], [-4.614, 2.609, -10.359], [-3.025, 7.153, -9.801], [-4.633, 4.369, -9.801], [-7.666, -0.863, -9.786], [-6.162, 1.741, -9.786], [-1.553, 4.447, -9.772], [-3.08, 1.766, -9.747], [-7.684, 4.446, -9.747], [-4.657, -0.864, -9.701], [-3.077, 7.107, -7.893], [-4.618, 4.438, -7.893], [-1.538, 4.438, -7.892], [-6.163, 1.767, -7.876], [-7.689, -0.875, -7.876], [-3.069, 1.77, -7.858], [-7.682, 4.436, -7.858], [-4.617, -0.887, -7.832], [-4.609, 6.212, -7.252], [-1.54, 6.221, -7.253], [-3.083, 3.55, -7.253], [-1.532, 0.887, -7.246], [-6.149, 3.546, -7.246], [-7.688, 0.886, -7.24], [-6.158, -1.775, -7.233], [-4.618, 0.891, -7.233], [-1.536, 0.885, -5.348], [-3.075, 3.554, -5.355], [-6.156, -1.777, -5.341], [-7.693, 0.89, -5.346], [-1.54, 6.213, -5.355], [-4.611, 6.213, -5.352], [-4.616, 0.891, -5.341], [-6.149, 3.55, -5.349], [-7.692, -0.888, -4.723], [-1.54, 4.44, -4.726], [-4.613, -0.889, -4.727], [-6.153, 1.777, -4.723], [-7.69, 4.438, -4.727], [-3.076, 7.102, -4.726], [-3.074, 1.776, -4.727], [-4.613, 4.44, -4.726], [-7.69, -0.888, -2.836], [-1.538, 4.44, -2.836], [-4.614, -0.888, -2.836], [-6.152, 1.776, -2.836], [-7.69, 4.44, -2.836], [-3.076, 7.103, -2.836], [-3.076, 1.776, -2.836], [-4.614, 4.44, -2.836], [-6.152, 0.0, -2.205], [-7.69, 2.664, -2.205], [-3.076, 0.0, -2.205], [-4.614, 2.664, -2.205], [-6.152, 5.327, -2.205], [0.0, 0.0, -2.205], [-1.538, 2.664, -2.205], [-3.076, 5.327, -2.205], [-6.152, 0.0, -0.312], [-7.69, 2.664, -0.312], [-3.076, 0.0, -0.312], [-4.614, 2.664, -0.312], [-6.152, 5.327, -0.312], [0.0, 0.0, -0.312], [-1.538, 2.664, -0.312], [-3.076, 5.327, -0.312], [-7.69, -0.888, 0.312], [-1.538, 4.44, 0.312], [-4.614, -0.888, 0.312], [-6.152, 1.776, 0.312], [-7.69, 4.44, 0.312], [-3.076, 7.103, 0.312], [-3.076, 1.776, 0.312], [-4.614, 4.44, 0.312], [-7.69, -0.888, 2.199], [-1.538, 4.44, 2.199], [-4.614, -0.888, 2.199], [-6.152, 1.776, 2.199], [-7.69, 4.44, 2.199], [-3.076, 7.103, 2.199], [-3.076, 1.776, 2.199], [-4.614, 4.44, 2.199], [-1.538, 0.888, 2.83], [-3.076, 3.552, 2.83], [-6.152, -1.776, 2.83], [-7.69, 0.888, 2.83], [-1.538, 6.215, 2.83], [-4.614, 6.215, 2.83], [-4.614, 0.888, 2.83], [-6.152, 3.552, 2.83], [-1.537, 0.892, 4.731], [-3.075, 3.552, 4.723], [-6.158, -1.771, 4.727], [-7.692, 0.887, 4.731], [-1.546, 6.215, 4.724], [-4.618, 6.222, 4.726], [-4.616, 0.897, 4.724], [-6.158, 3.554, 4.726], [-7.692, -0.885, 5.367], [-1.539, 4.439, 5.353], [-4.622, -0.876, 5.341], [-6.156, 1.776, 5.352], [-7.703, 4.443, 5.341], [-3.078, 7.109, 5.352], [-3.074, 1.779, 5.353], [-4.614, 4.441, 5.334], [-4.614, 4.442, 7.208], [-7.709, 4.449, 7.228], [-4.629, -0.872, 7.228], [-1.536, 4.44, 7.248], [-3.073, 1.777, 7.248], [-3.079, 7.114, 7.248], [-6.16, 1.777, 7.246], [-7.694, -0.883, 7.284], [-6.156, 5.332, 7.802], [-4.617, 2.67, 7.854], [-3.081, 5.332, 7.854], [-7.691, 2.682, 7.866], [-3.09, -0.004, 7.868], [-1.546, 2.672, 7.907], [-6.157, 0.012, 7.91], [-1.548, 7.994, 7.912], [-6.156, 5.333, 9.657], [-3.089, 5.338, 9.735], [-4.626, 2.675, 9.734], [-7.697, 2.71, 9.767], [-3.117, -0.01, 9.77], [-1.565, 2.684, 9.824], [-1.56, 8.005, 9.864], [-6.17, 0.018, 9.858], [-4.641, 4.458, 10.377], [-7.651, 4.488, 10.37], [-4.634, -0.94, 10.37], [-3.125, 1.772, 10.402], [-1.554, 4.491, 10.401], [-6.159, 1.862, 10.445], [-3.152, 7.072, 10.449], [-7.73, -0.858, 10.528], [-6.546, 5.581, 12.514], [-6.052, 0.346, 12.628], [-1.765, 7.754, 12.621], [-2.964, 1.219, 12.752], [-0.977, 4.654, 12.748], [-3.955, 4.085, 12.919], [-6.462, -1.574, 14.512], [-3.433, -0.938, 14.489], [-7.033, 3.479, 14.486], [-2.48, 5.68, 14.535], [-4.608, 2.007, 14.531], [-1.374, 2.591, 14.593], [-1.836, 7.623, 16.426], [-5.961, 0.48, 16.428], [-3.916, 4.06, 16.435], [-2.861, 1.06, 16.408], [-8.479, 1.986, 16.407], [-6.392, 5.492, 16.407], [-4.492, 2.009, 18.269], [-2.426, 5.587, 18.269], [-6.538, -1.528, 18.245], [-6.992, 3.469, 18.245], [-3.402, -0.969, 18.246], [-1.381, 2.598, 18.229], [-1.712, 7.581, 20.141], [-5.861, 0.394, 20.141], [-3.823, 4.008, 20.15], [-2.722, 1.0, 20.083], [-8.358, 1.897, 20.082], [-6.345, 5.465, 20.108]]}}], "notes_on_the_results": {"notes": ["the search could add or remove atoms at the chemical potentials given, as if from a reservoir, and the interface energy includes what that gained; had the two crystals been their only source, with pure elements left over, the same cells would give 2.26 J/m², or less if those elements reacted in turn"]}, "run_times": ["structure search with the learned potential PET-MAD, 5 runs (118 to 186 atoms): 586 to 894 s each on 16 vCPUs (AMD EPYC, Intel Xeon).", "r²SCAN relaxation in our DFT code, 4 runs (118 to 186 atoms): 97 to 353 s each on 16 vCPUs (AMD EPYC, Intel Xeon).", "r²SCAN single point in our DFT code (166 atoms): 2,274 s on 16 vCPUs (Intel Xeon).", "r²SCAN single point in our DFT code, 3 runs (118 to 186 atoms): 128 to 370 s each on 16 vCPUs (AMD EPYC, Intel Xeon)."]}